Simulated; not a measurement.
{"formula": "Ti2IrCu", "space_group": "Cmcm", "property": "electric field gradients and quadrupole couplings", "method": {"name": "r²SCAN", "program": "dft", "known_error": "These runs use's own PAW data, which differ from the ground state's."}, "notes": ["The gradients are for atoms at rest. Vzz is the tensor's principal value of largest size. A coupling is the size of eQVzz/h, for the isotope's tabulated quadrupole moment Q (Stone, IAEA, INDC(NDS)-0833, 2021).", "Spin–orbit coupling is left out, which can move the gradients at and beside Ir. In our tests it moved some heavy elements' by next to nothing, and Bi's in Bi₂Se₃ by over half."], "caution": "Some of these results are doubtful; see the notes after them.", "values": {"sites": {"Ti": {"Vzz_1e21_V_per_m2": -1.63, "asymmetry": 0.78, "isotope": "49Ti", "quadrupole_coupling_size_MHz": 9.75, "highest_NQR_line_MHz": 1.95}, "Ir": {"Vzz_1e21_V_per_m2": -4.8, "asymmetry": 0.15, "Vzz_axis": "along a", "isotope": "191Ir", "quadrupole_coupling_size_MHz": 94.7, "highest_NQR_line_MHz": 47.5}, "Cu": {"Vzz_1e21_V_per_m2": 1.44, "asymmetry": 0.22, "isotope": "63Cu", "quadrupole_coupling_size_MHz": 7.64, "highest_NQR_line_MHz": 3.85}}}, "structure": {"cell": {"a": 6.309, "b": 8.628, "c": 4.285}, "sites": [["Ti", "8g", 0.2481, 0.1269, 0.25], ["Ir", "4c", 0, 0.3707, 0.25], ["Cu", "4c", 0, 0.8847, 0.25]], "relaxed_in": "r²SCAN", "starting_structure": "a calculated one from the Alexandria database"}, "ground_state": {"method": "r²SCAN", "program": "dft", "energy_above_hull_meV_per_atom": 10, "magnetic_order": "none"}, "notes_on_the_results": {"notes": ["By Löwdin's projections in the DFT code, Ir's d orbitals hold 7.98 electrons, and dxy + dx²−y² − (dxz + dyz)/2 − dz² is −0.01, with z along the axis of Vzz. These counts move charge from anions to cations, so they compare only between sites with like neighbours, and to about 0.03 electron. A positive imbalance makes Vzz more positive, but uneven p orbitals, which aren't counted, often outweigh it.", "The gradient at Ir is less sure than the known error says.", "At Ti and Cu, a coarser mesh of k-points may change the gradient by up to a quarter, or by 0.04 × 10²¹ V/m² where it is small."]}, "run_times": {"this_property": ["r²SCAN single point with electric field gradients (8 atoms, 3,380 k-points): 1.8 min on 4 vCPUs (Intel Xeon).", "r²SCAN single point with electric field gradients on a coarser k-mesh as a check (8 atoms, 1,600 k-points): 79 s on 4 vCPUs (Intel Xeon).", "r²SCAN single point (8 atoms, 720 k-points): 38 s on 4 vCPUs (AMD EPYC).", "Together these used 15 vCPU-minutes."]}}